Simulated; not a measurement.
{"formula": "K3CrS4", "space_group": "Fmm2", "property": "magnetic moments under pressure", "method": {"name": "r²SCAN+rVV10, from cells of slightly less and more volume with the shape and atoms relaxed, at 0 K", "program": "dft", "known_error": "In our tests of r²SCAN on three strongly magnetic metals, the net moment's fall with pressure was within 12% of the measured one in two of them, but three times too small in YFe₂, and in 29 crystals whose d ln m/d ln V was 1 or more, another meta-GGA found no magnetic order in half, and typically differed by a factor of two in the rest."}, "notes": ["The remaining notes are on the crystal's structure and ground state.", "Without a U, r²SCAN+rVV10 can turn an insulating sulfide or selenide with moments into a metal, as r²SCAN did GaV₄S₈ in our tests, though most such metals had no gap in HSE06 either.", "r²SCAN+rVV10 can give a metal moments that are too large, or that the real one lacks, and can choose the wrong order."], "caution": "Some of these results are doubtful; see the notes after them.", "structure": {"cell": {"a": 9.652, "b": 11.637, "c": 7.638}, "sites": [["K", "4a", 0, 0, 0], ["K", "8b", 0.25, 0.25, 0.0757], ["Cr", "4a", 0, 0, 0.4965], ["S", "8c", 0, 0.1545, 0.3418], ["S", "8d", 0.1765, 0, 0.6607]], "relaxed_in": "r²SCAN+rVV10", "starting_structure": "a calculated one, made by putting other elements into a structure from the Materials Project or the Crystallography Open Database and relaxing it with the learned potential PET-OMat"}, "values": {"log_moment_slope_with_log_volume": 0.18, "hydrostatic_bulk_modulus_GPa": 22.6}, "ground_state": {"method": "r²SCAN+rVV10", "program": "dft", "energy_above_hull_meV_per_atom": 87, "magnetic_order": "ferromagnetic"}, "notes_on_the_results": {"notes": ["With 2% less and more volume (steps of 0.02 in ln V), and the shape and atoms relaxed, in the same magnetic order, the pressure changes by +0.47 and −0.43 GPa, which is a bulk modulus of 22.6 GPa. Each 1% of volume changes a by 0.22%, b by 0.39% and c by 0.39%.", "The integral of the spin density's size, which is 0.21 μB per atom, changes by −0.38% when squeezed and by +0.36% when stretched, so d ln m/d ln V is 0.18. The net moment doesn't change.", "In this method a strain lowers the structure's energy, so it is mechanically unstable, and these results are for it with its symmetry kept.", "The remaining notes are on the crystal's structure and ground state.", "The crystal's relaxation began in space group I-43m with 8 atoms in the primitive cell, and didn't keep that symmetry.", "Another structure of this formula, one from Alexandria in space group Pnma, lies 48 meV per atom below the crystal."]}, "run_times": {"this_property": ["r²SCAN+rVV10 relaxation in a fixed cell, 6 runs (16 atoms, 256 k-points, spin-polarised): from 61 s (1 step) to 4.5 min (4 steps) on 16 vCPUs (Intel Xeon), summing to 13 min."]}}